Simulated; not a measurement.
{"formula": "ThO2", "space_group": "Fm-3m", "property": "relaxed structure and ground state", "method": {"name": "optB86b-vdW", "program": "VASP 6.6.1", "in_general": "The crystal is relaxed with density functional theory in VASP, a plane-wave PAW code, using optB86b-vdW, a nonlocal van der Waals functional, with spin. DFT starts from a learned potential's guess (PET-MAD or PET-OMat) where that lies near the starting structure, and from the starting structure too where the guess goes far. A few collinear magnetic orders are tried wherever a moment survives, and the relaxation keeps the starting symmetry unless such an order lowers it. All this is at 0 K, for perfectly ordered crystals, without zero-point energy, spin–orbit coupling or a Hubbard U. VASP gives the energies, forces and stresses, and our own optimiser moves the atoms and the cell, with the stress corrected for the finite cutoff."}, "notes": ["Thorium has no stable isotope, so this crystal is radioactive."], "structure": {"cell": {"a": 5.594}, "sites": [["Th", "4a", 0, 0, 0], ["O", "8c", 0.25, 0.25, 0.25]], "relaxed_in": "optB86b-vdW", "starting_structure": "a measured one from the Crystallography Open Database", "before_relaxation": {"space_group": "Fm-3m", "cell": {"a": 5.592}, "sites": [["Th", "4a", 0, 0, 0], ["O", "8c", 0.25, 0.25, 0.25]]}}, "values": {"volume_Å3_per_atom": 14.59, "density_g_per_cm3": 10.02, "formation_energy_eV_per_atom": -4.084, "band_gap_eV": 4.44, "least_direct_gap_eV": 4.52, "magnetic_order": "none"}, "measured": ["Measured at an unlisted temperature: a = 5.592 Å (Hund and Dürrwächter, Zeitschrift für anorganische und allgemeine Chemie 265, 67, 1951; COD 1541590). The relaxed volume is 0.1% larger."], "notes_on_the_results": {"notes": ["Relaxed ThO₂: space group Fm-3m, 3 atoms in the primitive cell, 14.59 Å³ per atom, 10.02 g/cm³", "Neighbours: Th has 8 O at 2.42 Å [ThO₈ cube]. O has 4 Th at 2.42 Å. The shortest Th–Th distance is 3.96 Å.", "Formation energy: −4.084 eV per atom, from fcc Th (space group Fm-3m) and O₂ molecules.", "Magnetism: no moments survive from a start with parallel spins.", "Band gap (optB86b-vdW): 4.44 eV, indirect, from a point near k = (0.53, 0.53, 0) to a point near k = (0.66, 0.66, 0). At their nearest, the two edges' k-points lie 0.22 Å⁻¹ apart. The least direct gap is 4.52 eV, at a point near k = (0.6, 0.6, 0). Here k is in the reciprocal axes of the conventional cell."]}, "run_times": {"this_calculation": ["VASP, optB86b-vdW single point, 2 runs (3 atoms): 23 s (5×5×5 k-mesh, spin-polarised, light settings) and 97 s (432 k-points) on 16 vCPUs.", "The learned potential PET-OMat, finite-difference Hessian to precondition DFT's relaxation (3 atoms): 8 s on 4 vCPUs (Intel Xeon).", "VASP, optB86b-vdW relaxation (3 atoms, 5×5×5 k-mesh, 2 steps): 19 s on 16 vCPUs (Intel Xeon).", "VASP, optB86b-vdW single point with band energies (3 atoms, 6×6×6 k-mesh, bands at 125 k-points): 26 s on 16 vCPUs (Intel Xeon).", "Together these used 45 vCPU-minutes."]}}